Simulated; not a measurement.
{"formula": "La2IrO6", "space_group": "P2_1/c", "property": "magnetic ground state among collinear orders", "method": {"name": "r²SCAN", "program": "dft", "known_error": "On insulators without a U in our tests, it told rightly whether a magnet has a net moment or is an antiferromagnet in 124 of 135, missed measured ordered moments by 0.4 μB on average, and gave an order to 9 of 22 that really have none. Its competing phases and elements may have used one too. Put on one zero, their energies agreed within 0.13 meV per atom in nine of ten, but about one magnetic run in fifty ended in another state."}, "notes": ["The moments are spins alone, and a site's is that within a sphere whose radius is about 0.4 of its atom's shortest bond. That holds only a third to three quarters of a 4d or 5d ion's spin.", "A label such as O1 counts that element's sites, in the structure's order.", "The values with spin–orbit coupling rest on a further run, with no atom moved and the spins started along c. All the others leave it out.", "With spin–orbit coupling a gap in r²SCAN is usually too narrow, so it needn't be nearer the real one than the gap without.", "The magnetic orders were compared without spin–orbit coupling, which is strong on Ir, and can change which is lowest."], "caution": "Some of these results are doubtful; see the notes after them.", "values": {"magnetic_order": "antiferromagnetic", "kind_of_order_is_decided_in_this_method": true, "net_moment_μB_per_formula_unit": 0.0, "site_moments_μB": {"Ir": [1.11, -1.11], "O1": [0.19, -0.19], "O2": [0.19, -0.19], "O3": [0.16, -0.16]}, "with_spin_orbit": {"sizes_of_spin_moments_μB": {"Ir": 1.05, "O": 0.17}}, "without_it_on_the_same_k_points": {"sizes_of_spin_moments_μB": {"Ir": 1.11, "O": 0.18}}, "list_of_orders": [{"order": "the ground state's order (spins opposed in none of the Ir–Ir pairs at 5.48 Å, all at 5.52 Å and none at 6.30 Å)", "energy_meV_per_magnetic_atom": -21}, {"order": "spins opposed in all of the Ir–Ir pairs at 5.48 Å, half at 5.52 Å and all at 6.30 Å", "energy_meV_per_magnetic_atom": -14.6}, {"order": "spins opposed in none of the Ir–Ir pairs at 5.48 Å, half at 5.52 Å and all at 6.30 Å", "energy_meV_per_magnetic_atom": -14.1}, {"order": "spins opposed in all of the Ir–Ir pairs at 5.48 Å, none at 5.52 Å and none at 6.30 Å", "energy_meV_per_magnetic_atom": -11.7}, {"order": "parallel spins", "energy_meV_per_magnetic_atom": 0}]}, "structure": {"cell": {"a": 5.476, "b": 6.295, "c": 9.063, "beta": 122.34}, "sites": [["La", "4e", 0.2809, 0.0915, 0.7464], ["Ir", "2a", 0, 0, 0], ["O", "4e", 0.1157, 0.0481, 0.238], ["O", "4e", 0.2012, 0.7304, 0.0645], ["O", "4e", 0.3441, 0.1486, 0.0468]], "relaxed_in": "r²SCAN", "starting_structure": "a calculated one from the Alexandria database"}, "ground_state": {"method": "r²SCAN", "program": "dft", "energy_above_hull_meV_per_atom": 0}, "notes_on_the_results": {"notes": ["By their coarse meshes of k-points, the list's energies can be several meV off.", "Spins are parallel out to 5.48 Å, and opposed in all of the Ir–Ir pairs at 5.52 Å and in all at 5.82 Å. The spins form alternating (001) layers, 3.8 Å apart.", "This is the lowest state found from nine collinear starts. The list's distances and energies, per Ir, are from rougher runs with fewer k-points, on the structure relaxed from parallel spins. With the full k-points, and relaxed only where that promised a gain, this state lies 21 meV per Ir below parallel spins. Relaxing this order promised next to no gain, so its structure is the one to which the parallel start relaxed. The list leaves out further states, from −11.5 up.", "Without a U, the gap in r²SCAN of a compound with moments on an open d shell can be several times too narrow."]}}